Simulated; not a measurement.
{"material": "amorphous SiO₂/largely crystalline HfO₂ with an oxide layer of 75% Gd and 25% Mg", "family": "dipole layers between amorphous silica and largely crystalline hafnia", "design": {"dopant": "Gd", "codopant": "Mg", "share": 25}, "added_cations_1e14_per_cm2": {"Gd": 5.44, "Mg": 1.81}, "method": "Learned potentials made this structure. NEP89 quenched the two films, and PET-MAD relaxed them, and then, with every mass set to 25 u, melted the middle of the stack at 5000 K, held it at 3200 K for 4.5 ps, cooled it to 1400 K in 9 ps and then to 100 K, and relaxed it. r²SCAN in VASP at 420 eV (PAW, Γ point, dipole correction) then relaxed it for up to 12 steps, towards 0.12 eV/Å. Atoms tagged 0 stayed where the potentials put them, and those tagged 2 moved as one body. A threshold shift is the vacuum step of a blank, which is the same stack with a layer of HfO₂, less this stack's. The learned potential is poor for open 4f shells, so it melted Y in place of Gd, and only the DFT relaxation tells the two apart. There Gd is trivalent, with its 4f electrons held in the core, so their levels are left out of the gap. Our DFT code has no PAW file of Eu, Gd or Yb with 4f in the core, so VASP calculated these cells. The undoped ones are our DFT code's.", "check_against_measurements": "This method missed its check: for six elements, differences between mean shifts were 0.32 V off, where 0.25 was allowed and predicting no change gives 0.44. That supports a large change's direction, and not its size. The other quantities are unchecked. Measured with Gd alone, in other stacks: about −0.35 V from a cap of unknown dose, though +0.11 V without the gate's silicon overlayer (Caraveo-Frescas et al., Applied Physics Letters, 2012).", "limits": "There is no silicon channel, gate metal or fixed charge, and the layer was put at the interface by hand. The potentials have no explicit long-range electrostatics. PET-MAD's energies favour large dipoles more than r²SCAN's do, so it probably exaggerates differences between layers. The slab's free faces can set its gap. The melt's height is fixed by an assumed volume for each oxide, which the added thickness mostly repeats.", "note": "This is one small glass. Its step scatters from glass to glass by 0.6 to 1.2 V, depending on the layer, so only the mean of many is a prediction. A state's shares are of its weight inside VASP's PAW spheres, and another division would give other shares.", "zero_of_the_shifts": "The blank only adds HfO₂ to HfO₂, which should shift nothing, yet its vacuum step lies 0.26 ± 0.05 V from that of the stack with no layer, for an unknown cause. So the zero of these shifts is unsure by about that much, and those from the blank were mostly more negative than the measured ones.", "threshold_shift_of_all_cells_V": {"mean": -0.456, "standard_error": 0.075, "cells": 126, "mean_from_the_stack_with_no_layer": -0.186}, "r2SCAN": {"vacuum_step_hafnia_less_silica_eV": -1.685, "slab_gap_eV": 3.637, "highest_filled_state_shares": {"Si": 0.0, "O": 0.91, "Hf": 0.01, "Mg": 0.0, "Gd": 0.08}, "lowest_empty_state_shares": {"Si": 0.0, "O": 0.14, "Hf": 0.85, "Mg": 0.0, "Gd": 0.0}, "threshold_shift_V": 0.159, "largest_force_left_eV_per_angstrom": 0.108, "dopants": {"Gd": {"effective_coordination_number": 4.82, "oxygen_bond_angstrom": 2.264, "share_of_its_oxygens_on_Si": 0.57, "share_of_its_oxygens_on_Hf": 0.39}, "Mg": {"effective_coordination_number": 3.79, "oxygen_bond_angstrom": 2.011, "share_of_its_oxygens_on_Si": 0.5, "share_of_its_oxygens_on_Hf": 0.5}}, "Si_O_Si_bridges": 42, "oxygens_on_one_Si": 12, "O_O_bonds": 0}, "structure_from_the_learned_potentials": {"cell_angstrom": [10.5, 10.5, 29.0], "elements": "Si Si O O Si O Si O Si Si O O O O O O Si O O Si O O Si O O O O O Si O O O O Si O O Si Si O O Si O Si Si O O Si Si O O O O O O Si O O O O O O O Si O O Si O Si Si O O Si O O O Hf Hf O Hf Hf O Hf Hf O O O O O O Hf O O O O O O O O O Hf Hf O O O Hf Hf O O O Hf O O O O Hf O Hf O O Hf Hf O Hf Hf Hf Hf O O O O O Hf O Hf O O O O O Hf O O O Hf O O Mg O Gd O O O O O Gd O O Gd Gd Gd Gd Mg O", "tags": "1010111100011110001000011011000000011001111000111010100111000110000100011122122211121221221112212221211211121222212111221211212111222211212111221111111111111111111", "positions_angstrom": [[9.903, 3.266, 12.347], [3.743, 7.962, 6.303], [8.08, 7.006, 12.527], [6.683, 7.696, 8.198], [9.487, 6.384, 11.983], [1.296, 7.898, 9.575], [7.036, 2.353, 13.363], [2.719, 5.63, 9.375], [7.82, 4.75, 7.356], [2.595, 2.684, 7.632], [5.491, 1.182, 6.469], [9.282, 8.794, 14.426], [4.486, 4.997, 15.185], [5.904, 2.591, 12.238], [5.808, 9.856, 10.637], [7.615, 5.301, 8.874], [2.109, 6.927, 8.612], [10.08, 1.79, 8.469], [6.178, 6.647, 10.664], [6.416, 6.373, 9.082], [4.412, 10.348, 8.431], [3.906, 3.559, 7.952], [4.159, 0.345, 6.895], [0.321, 0.339, 12.919], [3.194, 9.201, 19.872], [9.396, 4.462, 7.192], [5.865, 8.166, 12.933], [4.265, 1.321, 10.707], [6.806, 7.455, 6.586], [1.114, 6.364, 7.48], [6.284, 1.548, 8.966], [2.072, 2.208, 9.068], [2.573, 7.153, 5.451], [4.028, 4.717, 9.072], [5.128, 5.672, 8.42], [0.074, 2.785, 10.937], [10.185, 8.042, 9.728], [6.64, 1.864, 7.4], [7.368, 5.939, 6.33], [3.221, 2.838, 12.565], [10.478, 7.632, 14.448], [0.344, 3.211, 13.684], [0.849, 9.976, 11.613], [9.496, 8.738, 6.658], [3.752, 9.564, 6.003], [1.523, 3.654, 6.959], [4.424, 2.753, 11.523], [0.636, 1.849, 9.717], [4.477, 4.004, 10.468], [0.493, 5.216, 5.263], [9.405, 4.786, 12.159], [6.892, 3.44, 7.123], [9.837, 6.334, 15.224], [9.544, 8.254, 8.219], [1.056, 6.641, 5.888], [9.591, 6.683, 10.387], [10.065, 9.096, 10.982], [1.017, 0.443, 10.335], [3.296, 7.754, 7.867], [2.926, 1.389, 6.742], [8.011, 1.134, 7.003], [0.154, 7.054, 12.878], [6.039, 4.957, 14.713], [10.473, 7.84, 5.706], [5.292, 7.533, 5.97], [9.605, 1.288, 6.975], [10.063, 10.273, 6.593], [5.268, 0.481, 9.671], [0.107, 3.94, 6.255], [7.954, 8.522, 6.116], [10.096, 2.412, 5.866], [6.48, 6.86, 12.235], [3.203, 2.106, 19.734], [8.535, 9.362, 19.529], [1.869, 3.982, 21.92], [8.589, 0.481, 23.302], [6.571, 2.481, 18.116], [4.587, 7.487, 21.727], [3.342, 0.484, 23.312], [6.003, 2.233, 22.201], [1.448, 8.076, 14.974], [1.756, 9.192, 18.456], [1.825, 2.075, 18.138], [9.84, 3.986, 21.716], [0.458, 2.274, 19.963], [9.838, 0.484, 21.72], [4.638, 2.237, 23.678], [5.721, 9.17, 20.077], [4.588, 0.487, 21.724], [0.756, 5.734, 22.202], [3.029, 0.327, 17.921], [1.952, 5.514, 16.304], [8.431, 1.954, 19.211], [9.837, 7.485, 21.717], [1.868, 7.486, 21.922], [2.056, 2.469, 16.08], [9.886, 2.236, 23.676], [7.446, 9.234, 23.726], [7.445, 5.729, 23.731], [6.962, 9.063, 18.288], [6.003, 9.234, 22.204], [2.99, 7.542, 17.878], [5.438, 4.241, 18.096], [2.195, 2.234, 23.737], [9.566, 7.405, 19.551], [9.735, 0.508, 19.643], [0.498, 7.51, 18.163], [2.196, 9.234, 23.736], [0.523, 9.228, 20.093], [3.34, 7.484, 23.313], [7.118, 0.483, 21.91], [4.588, 3.991, 21.726], [1.868, 0.484, 21.923], [3.158, 5.803, 19.812], [0.755, 2.233, 22.205], [5.706, 2.356, 19.976], [6.955, 5.747, 18.263], [5.734, 5.774, 20.072], [9.887, 9.23, 23.676], [8.592, 7.48, 23.303], [9.495, 3.892, 19.441], [7.444, 2.231, 23.725], [4.379, 0.421, 19.585], [4.367, 7.467, 19.617], [0.754, 9.233, 22.205], [1.719, 5.753, 18.321], [7.118, 3.984, 21.911], [8.201, 7.382, 17.976], [7.992, 3.985, 17.885], [5.333, 2.254, 16.546], [7.114, 7.482, 21.918], [3.34, 3.983, 23.312], [9.887, 5.731, 23.673], [8.591, 3.981, 23.301], [0.421, 5.66, 19.991], [0.48, 0.39, 18.053], [4.638, 5.734, 23.688], [2.841, 3.928, 18.16], [2.195, 5.734, 23.732], [4.216, 4.007, 19.687], [8.423, 5.646, 19.746], [5.683, 7.454, 18.092], [4.64, 9.236, 23.682], [6.001, 5.731, 22.209], [8.566, 2.353, 12.704], [6.842, 5.845, 15.853], [8.982, 0.074, 13.618], [2.291, 9.379, 11.971], [2.103, 1.626, 13.902], [0.257, 4.021, 17.874], [7.286, 9.596, 16.414], [5.005, 8.523, 15.453], [6.845, 3.53, 14.491], [6.05, 5.624, 13.206], [4.385, 9.739, 12.288], [7.084, 0.856, 14.044], [5.917, 0.406, 18.215], [3.332, 7.169, 15.616], [7.215, 7.898, 15.053], [5.4, 0.227, 15.663], [0.258, 4.449, 15.623], [3.832, 3.632, 16.395], [3.946, 0.459, 14.053]]}, "structure_after_r2SCAN": {"cell_angstrom": [10.5, 10.5, 29.0], "elements": "Si Si O O Si O Si O Si Si O O O O O O Si O O Si O O Si O O O O O Si O O O O Si O O Si Si O O Si O Si Si O O Si Si O O O O O O Si O O O O O O O Si O O Si O Si Si O O Si O O O Hf Hf O Hf Hf O Hf Hf O O O O O O Hf O O O O O O O O O Hf Hf O O O Hf Hf O O O Hf O O O O Hf O Hf O O Hf Hf O Hf Hf Hf Hf O O O O O Hf O Hf O O O O O Hf O O O Hf O O Mg O Gd O O O O O Gd O O Gd Gd Gd Gd Mg O", "tags": "1010111100011110001000011011000000011001111000111010100111000110000100011122122211121221221112212221211211121222212111221211212111222211212111221111111111111111111", "positions_angstrom": [[9.802, 3.128, 12.232], [3.743, 7.962, 6.303], [8.124, 6.917, 12.398], [6.683, 7.696, 8.198], [9.53, 6.277, 11.908], [1.294, 7.906, 9.566], [6.945, 2.253, 13.202], [2.724, 5.64, 9.382], [7.82, 4.75, 7.356], [2.595, 2.684, 7.632], [5.491, 1.182, 6.469], [9.209, 8.802, 14.223], [4.356, 4.748, 14.93], [5.747, 2.574, 12.197], [5.849, 9.855, 10.596], [7.615, 5.301, 8.874], [2.109, 6.927, 8.612], [10.08, 1.79, 8.469], [6.128, 6.647, 10.645], [6.416, 6.373, 9.082], [4.412, 10.348, 8.431], [3.906, 3.559, 7.952], [4.159, 0.345, 6.895], [0.139, 0.294, 12.746], [2.85, 8.918, 19.472], [9.396, 4.462, 7.192], [5.971, 8.161, 12.891], [4.201, 1.276, 10.638], [6.806, 7.455, 6.586], [1.114, 6.364, 7.48], [6.284, 1.548, 8.966], [2.072, 2.208, 9.068], [2.573, 7.153, 5.451], [4.028, 4.717, 9.072], [5.128, 5.672, 8.42], [0.074, 2.701, 10.884], [10.174, 7.97, 9.688], [6.64, 1.864, 7.4], [7.368, 5.939, 6.33], [3.038, 2.8, 12.44], [10.353, 7.636, 14.358], [0.147, 2.992, 13.612], [0.73, 9.89, 11.52], [9.496, 8.738, 6.658], [3.752, 9.564, 6.003], [1.523, 3.654, 6.959], [4.289, 2.703, 11.462], [0.65, 1.778, 9.68], [4.435, 3.985, 10.458], [0.493, 5.216, 5.263], [9.406, 4.692, 12.139], [6.892, 3.44, 7.123], [9.468, 6.43, 15.078], [9.544, 8.254, 8.219], [1.056, 6.641, 5.888], [9.693, 6.552, 10.317], [9.947, 9.011, 10.925], [0.988, 0.329, 10.23], [3.296, 7.754, 7.867], [2.926, 1.389, 6.742], [8.011, 1.134, 7.003], [0.174, 6.936, 12.859], [5.934, 4.778, 14.565], [10.473, 7.84, 5.706], [5.292, 7.533, 5.97], [9.605, 1.288, 6.975], [10.063, 10.273, 6.593], [5.273, 0.482, 9.656], [0.107, 3.94, 6.255], [7.954, 8.522, 6.116], [10.096, 2.412, 5.866], [6.519, 6.836, 12.192], [2.9, 1.839, 19.346], [8.218, 9.095, 19.224], [1.513, 3.712, 21.535], [8.233, 0.211, 22.917], [6.294, 2.219, 17.821], [4.232, 7.217, 21.341], [2.986, 0.213, 22.926], [5.647, 1.963, 21.816], [1.253, 8.06, 15.045], [1.431, 8.909, 18.027], [1.556, 1.784, 17.771], [9.484, 3.715, 21.33], [0.124, 2.002, 19.604], [9.483, 0.214, 21.334], [4.282, 1.966, 23.293], [5.364, 8.916, 19.732], [4.232, 0.217, 21.338], [0.4, 5.463, 21.816], [2.721, 0.04, 17.571], [1.594, 5.287, 15.941], [8.123, 1.644, 18.824], [9.481, 7.214, 21.331], [1.512, 7.215, 21.536], [1.952, 2.157, 15.829], [9.53, 1.966, 23.29], [7.09, 8.964, 23.34], [7.09, 5.459, 23.345], [6.639, 8.82, 18.027], [5.647, 8.963, 21.818], [2.689, 7.229, 17.564], [5.138, 3.98, 17.765], [1.84, 1.964, 23.352], [9.256, 7.163, 19.185], [9.441, 0.239, 19.256], [0.184, 7.22, 17.811], [1.841, 8.964, 23.351], [0.208, 8.967, 19.688], [2.985, 7.213, 22.928], [6.762, 0.213, 21.525], [4.232, 3.721, 21.341], [1.512, 0.213, 21.538], [2.832, 5.529, 19.472], [0.399, 1.963, 21.82], [5.382, 2.092, 19.636], [6.642, 5.492, 17.964], [5.391, 5.497, 19.729], [9.531, 8.96, 23.291], [8.236, 7.21, 22.917], [9.194, 3.646, 19.102], [7.089, 1.961, 23.339], [4.028, 0.132, 19.216], [4.019, 7.192, 19.264], [0.398, 8.962, 21.819], [1.412, 5.469, 17.98], [6.762, 3.713, 21.526], [7.879, 7.156, 17.627], [7.691, 3.727, 17.628], [5.17, 2.04, 16.202], [6.759, 7.211, 21.533], [2.985, 3.713, 22.927], [9.531, 5.461, 23.288], [8.235, 3.711, 22.915], [0.104, 5.382, 19.636], [0.182, 0.135, 17.666], [4.282, 5.464, 23.302], [2.527, 3.685, 17.816], [1.839, 5.464, 23.347], [3.897, 3.75, 19.324], [8.13, 5.422, 19.402], [5.38, 7.195, 17.793], [4.284, 8.966, 23.297], [5.645, 5.461, 21.824], [8.413, 2.265, 12.427], [6.675, 5.59, 15.774], [8.804, -0.021, 13.342], [2.125, 9.258, 11.971], [1.971, 1.416, 13.71], [-0.065, 3.803, 17.529], [7.177, 9.43, 16.23], [4.807, 8.294, 15.275], [6.87, 3.432, 14.343], [6.065, 5.604, 13.155], [4.307, 9.513, 12.125], [7.01, 0.759, 13.85], [5.584, 0.141, 17.887], [3.18, 6.926, 15.358], [7.339, 7.649, 15.003], [5.3, -0.015, 15.376], [-0.223, 4.392, 15.338], [3.652, 3.361, 16.105], [3.897, 0.338, 13.748]]}, "run_times": ["melt and quench of 2 cells with the learned potential PET-MAD, 64 runs (163 atoms): 2,871 to 4,697 s each on 4 vCPUs (AMD EPYC).", "r²SCAN relaxation in VASP, 126 runs (163 atoms): 988 to 4,144 s each on 16 vCPUs (AMD EPYC, Intel Xeon).", "HSE06 single point in VASP, 4 runs (163 atoms): 1,244 to 1,640 s each on 16 vCPUs (AMD EPYC, Intel Xeon)."]}